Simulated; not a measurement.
{"material": "Zr₂Ga on 4H-SiC(000-1)", "family": "contacts to silicon carbide", "design": {"semiconductor": "4H-SiC", "face": "(000-1)", "contact": "Zr2Ga"}, "name": "Zr₂Ga on 4H-SiC(000-1)", "semiconductor": "4H-SiC", "semiconductor_face": "(000-1)", "contact": "Zr2Ga", "contact_structure": "relaxed from COD 1524521", "contact_space_group": "I4/mcm", "spin": "none, so any magnetic order is left out", "terminating_element": null, "segregated_element": null, "method": "Periodic cells of alternating semiconductor and contact, each with two interfaces and its own orientation of the contact, which takes the strain. The learned potential PET-MAD chose each cell's endings and arrangement. Our DFT code then relaxed all but the semiconductor's middle in r²SCAN (PAW, 480 eV). A barrier joins r²SCAN's Fermi level to the bulk's HSE06 band edges through the electrostatic potential in that middle, with spin–orbit coupling in the valence edge. It is the named face's, and the interface energy is the mean of that face's and the opposite one's. The interface energy is against the bulk semiconductor and the strained contact, whose strain energy is the learned potential's, at the chemical potentials given, which are in the middle of any range that is left free, and against the pure element for any added atoms. That with no reservoir has each cell at the potentials that favour it least, of those that the two crystals allow. A relaxation has settled once its forces are under 0.12 eV/Å and the next step promises under 0.03 eV, or once they are under 0.35 eV/Å and two steps have gained under 0.03 eV.", "check_against_measurements": {"summary": "This method failed its comparison with measurements on such contacts. Against 8 published barriers of cleanly laid or reacted contacts on bare 6H-SiC, it was 0.39 eV off (root mean square), and 0.18 eV too high on average. Seven more, on oxygen-covered 3C-SiC, were 0.71 eV too low. Over all 15, the difference between two contacts was 0.51 eV off, which is worse than the 0.41 eV of predicting none, and had the right sign in only 12 of 23 pairs that differ by 0.2 eV or more. Most compounds, and interface energies, are unchecked. The calculated gaps are 0.11 to 0.14 eV under the measured ones in Hara's thesis (Kyoto University). So these values are this method's, and aren't known to be a real contact's.", "properties": {}}, "notes": ["on this polar face the barrier is rough, as the potential's slope in the semiconductor's middle is followed in a straight line to the face", "every interface is clean and at 0 K; the search lets the outer 3 to 4 Å of each crystal mix, which for a reactive metal can take up most or all of the contact, as that may be only 11 Å thick", "the search is short and can miss the lowest arrangement, and the barriers have no image lowering or band bending", "the k-mesh is shifted to leave out the zone's centre, so states at a band's very edge aren't sampled; a negative barrier means that the Fermi level lies in the band, and its size is rough", "VASP supplied the band edges' small steps from the k-mesh to the true extrema, and the spin–orbit shift", "the search could add or remove outer atoms, so the element that meets the contact needn't be the one that usually ends this face"], "caution": "Some of these results are doubtful; see the notes after them.", "electron_barrier_eV": 1.51, "hole_barrier_eV": 1.63, "hse06_band_gap_eV": 3.14, "interface_energy_J_per_m2": 1.03, "interface_energy_with_no_reservoir_J_per_m2": 1.45, "values_are": "means over the cells", "cells_without_a_result": 0, "barrier_standard_error_eV": 0.66, "barrier_standard_error_is": "from these cells' scatter", "chemical_potentials_against_the_elements_eV": {"Si": -0.36, "C": -0.36, "Zr": -0.4, "Ga": -0.81}, "cells": [{"contact_face": "(110)", "contact_strains_percent": [-1.9, -2.7], "area_angstrom2": 24.6, "formula": "C25Ga6Si24Zr14", "electron_barrier_eV": 0.85, "hole_barrier_eV": 2.29, "interface_energy_J_per_m2": 0.99, "rough_electron_barrier_at_the_opposite_face_eV": 0.93, "k_mesh": [6, 6, 1], "largest_force_eV_per_angstrom": 0.081, "relaxation_settled": true, "thickest_mixed_layer_angstrom": 0.0, "contact_atoms": 20, "contact_atoms_over_3.6_angstrom_from_the_semiconductors": 14, "structure_from_the_learned_potential": {"lattice_angstrom": [[4.614, 2.664, 0.0], [-4.614, 2.664, 0.0], [0.661, 1.398, 36.569]], "species": ["Ga", "Ga", "Zr", "Zr", "Zr", "C", "Si", "Si", "Si", "C", "C", "C", "Si", "Si", "Si", "C", "C", "C", "Si", "Si", "Si", "C", "C", "C", "Si", "Si", "Si", "C", "C", "C", "Si", "Si", "Si", "C", "C", "C", "Si", "Si", "Si", "C", "C", "C", "Si", "Si", "Si", "C", "C", "C", "Si", "Si", "Si", "C", "C", "C", "Zr", "Zr", "Zr", "Ga", "Ga", "Zr", "Zr", "Zr", "Zr", "Ga", "Ga", "Zr", "Zr", "Zr", "Zr"], "cartesian_positions_angstrom": [[-0.66, 3.037, -12.484], [1.655, 1.722, -12.484], [-2.996, 1.733, -11.403], [0.154, 1.763, -10.048], [-1.444, 4.32, -10.049], [-1.86, 1.078, -9.693], [3.003, 3.596, -7.859], [-3.078, 3.514, -7.873], [0.035, 3.575, -7.873], [-0.012, 1.77, -7.299], [3.076, 1.793, -7.299], [-3.09, 1.787, -7.17], [0.002, 1.776, -5.37], [1.534, 4.444, -5.313], [-1.535, 4.44, -5.37], [1.54, 0.899, -4.73], [-1.53, 0.886, -4.733], [-0.007, 3.547, -4.73], [1.538, 0.888, -2.832], [-1.538, 0.888, -2.832], [0.0, 3.552, -2.832], [-1.538, 2.664, -2.209], [0.0, 0.0, -2.209], [1.538, 2.664, -2.209], [-1.538, 2.664, -0.315], [0.0, 0.0, -0.315], [1.538, 2.664, -0.315], [1.538, 0.888, 0.315], [-1.538, 0.888, 0.315], [0.0, 3.552, 0.315], [1.538, 0.888, 2.203], [-1.538, 0.888, 2.203], [0.0, 3.552, 2.203], [0.0, 1.776, 2.826], [1.538, 4.44, 2.826], [-1.538, 4.44, 2.826], [0.0, 1.775, 4.718], [1.538, 4.439, 4.718], [-1.538, 4.439, 4.718], [1.538, 0.887, 5.356], [-1.538, 0.887, 5.356], [-0.0, 3.55, 5.356], [-0.0, 3.55, 7.232], [-1.539, 0.885, 7.232], [1.538, 0.885, 7.233], [1.539, 2.663, 7.862], [-0.001, 5.323, 7.863], [-1.539, 2.662, 7.865], [1.51, 2.65, 9.744], [-0.003, 0.03, 9.745], [-1.506, 2.644, 9.747], [1.524, 0.895, 10.396], [-1.529, 0.889, 10.404], [0.002, 3.541, 10.404], [-1.551, 4.426, 12.01], [-3.071, 1.792, 12.011], [-0.002, 1.777, 12.549], [0.003, 4.412, 14.278], [2.334, 3.115, 14.278], [-2.32, 3.11, 15.151], [-0.725, 0.51, 16.722], [0.736, 3.041, 16.722], [-2.305, 3.107, 18.174], [0.005, 4.439, 19.174], [2.312, 3.107, 19.173], [0.004, 1.774, 20.142], [-3.024, 1.857, 21.637], [-1.575, 4.366, 21.637], [0.014, 1.771, 23.091]]}, "structure_relaxed_in_r2scan": {"lattice_angstrom": [[4.614, 2.664, 0.0], [-4.614, 2.664, 0.0], [0.657, 1.41, 36.458]], "species": ["Ga", "Ga", "Zr", "Zr", "Zr", "C", "Si", "Si", "Si", "C", "C", "C", "Si", "Si", "Si", "C", "C", "C", "Si", "Si", "Si", "C", "C", "C", "Si", "Si", "Si", "C", "C", "C", "Si", "Si", "Si", "C", "C", "C", "Si", "Si", "Si", "C", "C", "C", "Si", "Si", "Si", "C", "C", "C", "Si", "Si", "Si", "C", "C", "C", "Zr", "Zr", "Zr", "Ga", "Ga", "Zr", "Zr", "Zr", "Zr", "Ga", "Ga", "Zr", "Zr", "Zr", "Zr"], "cartesian_positions_angstrom": [[-0.665, 3.01, -12.495], [1.672, 1.732, -12.494], [-2.987, 1.723, -11.421], [0.146, 1.732, -10.097], [-1.42, 4.337, -10.111], [-1.866, 1.072, -9.692], [2.999, 3.595, -7.864], [-3.083, 3.508, -7.897], [0.031, 3.583, -7.897], [-0.013, 1.778, -7.291], [3.068, 1.788, -7.286], [-3.097, 1.788, -7.176], [0.001, 1.776, -5.368], [1.529, 4.445, -5.322], [-1.537, 4.44, -5.365], [1.538, 0.897, -4.722], [-1.535, 0.887, -4.727], [-0.008, 3.547, -4.722], [1.538, 0.888, -2.832], [-1.538, 0.888, -2.832], [0.0, 3.552, -2.832], [-1.538, 2.664, -2.209], [0.0, 0.0, -2.209], [1.538, 2.664, -2.209], [-1.538, 2.664, -0.315], [0.0, 0.0, -0.315], [1.538, 2.664, -0.315], [1.538, 0.888, 0.315], [-1.538, 0.888, 0.315], [0.0, 3.552, 0.315], [1.538, 0.888, 2.203], [-1.538, 0.888, 2.203], [0.0, 3.552, 2.203], [0.0, 1.776, 2.826], [1.538, 4.44, 2.826], [-1.538, 4.44, 2.826], [0.0, 1.775, 4.721], [1.538, 4.439, 4.721], [-1.538, 4.439, 4.721], [1.538, 0.887, 5.355], [-1.537, 0.887, 5.354], [0.0, 3.55, 5.355], [0.001, 3.551, 7.242], [-1.538, 0.886, 7.242], [1.539, 0.886, 7.243], [1.54, 2.663, 7.864], [0.0, 5.325, 7.865], [-1.538, 2.662, 7.865], [1.521, 2.654, 9.756], [-0.002, 0.016, 9.756], [-1.515, 2.649, 9.756], [1.528, 0.891, 10.399], [-1.529, 0.886, 10.404], [0.003, 3.54, 10.403], [-1.552, 4.415, 12.054], [-3.064, 1.796, 12.053], [0.006, 1.769, 12.432], [-0.005, 4.465, 14.306], [2.288, 3.102, 14.311], [-2.311, 3.11, 15.123], [-0.728, 0.508, 16.734], [0.723, 3.054, 16.733], [-2.302, 3.116, 18.165], [0.003, 4.449, 19.139], [2.305, 3.113, 19.128], [-0.002, 1.783, 20.091], [-3.022, 1.87, 21.54], [-1.594, 4.362, 21.544], [0.053, 1.756, 23.02]]}}, {"contact_face": "(101)", "contact_strains_percent": [1.7, -2.5], "area_angstrom2": 57.4, "formula": "C57Ga12Si63Zr27", "electron_barrier_eV": 2.17, "hole_barrier_eV": 0.97, "interface_energy_J_per_m2": 1.07, "rough_electron_barrier_at_the_opposite_face_eV": 1.04, "k_mesh": [6, 4, 1], "largest_force_eV_per_angstrom": 0.075, "relaxation_settled": true, "thickest_mixed_layer_angstrom": 2.2, "contact_atoms": 39, "contact_atoms_over_3.6_angstrom_from_the_semiconductors": 20, "structure_from_the_learned_potential": {"lattice_angstrom": [[4.614, 2.664, 0.0], [-7.689, 7.991, 0.0], [3.086, -0.192, 36.115]], "species": ["Zr", "Zr", "Ga", "Ga", "Zr", "Zr", "Zr", "Ga", "Zr", "Ga", "Zr", "Zr", "C", "Si", "Si", "Si", "Si", "Si", "Si", "Si", "Si", "C", "C", "C", "C", "C", "C", "C", "Si", "Si", "Si", "Si", "Si", "Si", "Si", "C", "C", "C", "C", "C", "C", "C", "Si", "Si", "Si", "Si", "Si", "Si", "Si", "C", "C", "C", "C", "C", "C", "C", "Si", "Si", "Si", "Si", "Si", "Si", "Si", "C", "C", "C", "C", "C", "C", "C", "Si", "Si", "Si", "Si", "Si", "Si", "Si", "C", "C", "C", "C", "C", "C", "C", "Si", "Si", "Si", "Si", "Si", "Si", "Si", "C", "C", "C", "C", "C", "C", "C", "Si", "Si", "Si", "Si", "Si", "Si", "Si", "C", "C", "C", "C", "C", "C", "C", "Si", "Si", "Si", "Si", "Si", "Si", "Si", "C", "C", "C", "C", "C", "C", "C", "Si", "Si", "Zr", "Si", "Zr", "Zr", "Si", "Si", "Si", "Zr", "Zr", "Ga", "Ga", "Zr", "Zr", "Zr", "Zr", "Ga", "Ga", "Zr", "Zr", "Zr", "Zr", "Ga", "Ga", "Zr", "Zr", "Zr", "Zr", "Ga", "Ga", "Zr", "Zr"], "cartesian_positions_angstrom": [[-1.545, 7.94, -15.462], [0.033, 2.571, -15.315], [-3.102, 10.388, -14.951], [-1.554, 5.058, -14.97], [1.151, 5.666, -14.82], [-4.994, 8.319, -14.621], [-3.741, 5.909, -13.079], [-1.114, 6.677, -12.93], [2.753, 3.526, -12.897], [0.89, 1.372, -12.774], [-2.539, 9.048, -12.593], [-0.477, 3.865, -12.497], [-4.77, 7.943, -12.412], [1.365, 5.917, -12.271], [-4.652, 7.96, -10.54], [-0.006, 0.053, -10.452], [1.492, 2.641, -10.439], [-1.442, 7.932, -10.402], [-3.029, 5.299, -10.361], [-1.627, 2.67, -10.322], [0.018, 5.379, -10.259], [-3.069, 8.867, -9.93], [3.039, 3.539, -9.823], [-0.031, 3.551, -9.811], [-4.57, 6.223, -9.777], [-6.149, 8.877, -9.789], [-1.525, 6.218, -9.69], [-3.08, 3.573, -9.599], [-3.064, 8.877, -7.956], [-6.15, 8.876, -7.902], [-4.599, 6.223, -7.879], [3.064, 3.54, -7.891], [-0.013, 3.555, -7.87], [-1.534, 6.229, -7.817], [-3.078, 3.564, -7.765], [-4.603, 9.758, -7.299], [-6.156, 7.102, -7.294], [-0.008, 1.772, -7.287], [-3.078, 7.126, -7.261], [1.534, 4.421, -7.247], [-0.005, 7.127, -7.212], [-1.524, 4.448, -7.214], [-0.001, 1.773, -5.365], [-6.156, 7.103, -5.374], [-4.607, 9.764, -5.374], [-0.003, 7.117, -5.329], [-3.079, 7.116, -5.355], [1.538, 4.428, -5.343], [-1.53, 4.443, -5.327], [1.54, 0.889, -4.743], [-4.616, 6.229, -4.724], [-3.075, 8.885, -4.73], [-3.076, 3.548, -4.721], [-1.542, 6.222, -4.717], [3.08, 3.546, -4.733], [0.002, 3.544, -4.719], [1.538, 0.888, -2.832], [-4.614, 6.215, -2.832], [-3.076, 8.879, -2.832], [-3.076, 3.552, -2.832], [-1.538, 6.215, -2.832], [3.076, 3.552, -2.832], [0.0, 3.552, -2.832], [-4.614, 7.991, -2.209], [-3.076, 5.327, -2.209], [-1.538, 7.991, -2.209], [-1.538, 2.664, -2.209], [0.0, 5.327, -2.209], [0.0, 0.0, -2.209], [1.538, 2.664, -2.209], [-4.614, 7.991, -0.315], [-3.076, 5.327, -0.315], [-1.538, 7.991, -0.315], [-1.538, 2.664, -0.315], [0.0, 5.327, -0.315], [0.0, 0.0, -0.315], [1.538, 2.664, -0.315], [1.538, 0.888, 0.315], [-4.614, 6.215, 0.315], [-3.076, 8.879, 0.315], [-3.076, 3.552, 0.315], [-1.538, 6.215, 0.315], [3.076, 3.552, 0.315], [0.0, 3.552, 0.315], [1.538, 0.888, 2.203], [-4.614, 6.215, 2.203], [-3.076, 8.879, 2.203], [-3.076, 3.552, 2.203], [-1.538, 6.215, 2.203], [3.076, 3.552, 2.203], [0.0, 3.552, 2.203], [0.0, 1.776, 2.826], [-6.152, 7.103, 2.826], [-4.614, 9.767, 2.826], [0.0, 7.103, 2.826], [-3.076, 7.103, 2.826], [1.538, 4.44, 2.826], [-1.538, 4.44, 2.826], [0.005, 1.778, 4.713], [-6.149, 7.1, 4.728], [-4.608, 9.76, 4.713], [-0.017, 7.106, 4.742], [-3.075, 7.089, 4.749], [1.538, 4.442, 4.705], [-1.542, 4.457, 4.73], [1.542, 0.892, 5.33], [-4.624, 6.212, 5.383], [-3.071, 8.869, 5.352], [-3.079, 3.55, 5.318], [-1.537, 6.213, 5.43], [3.074, 3.554, 5.318], [0.0, 3.56, 5.335], [-3.087, 3.541, 7.192], [3.072, 3.527, 7.194], [0.002, 3.55, 7.222], [1.55, 0.897, 7.23], [-3.104, 8.862, 7.248], [-4.613, 6.233, 7.311], [-1.561, 6.162, 7.399], [-0.006, 0.012, 7.768], [-1.546, 2.641, 7.795], [1.547, 2.657, 7.843], [-4.628, 8.008, 7.882], [-3.118, 5.27, 7.898], [0.054, 5.308, 7.949], [-1.546, 7.99, 7.97], [-3.036, 10.59, 9.663], [-1.425, 2.893, 9.688], [1.225, 3.779, 9.756], [-1.974, 8.474, 9.798], [-3.888, 4.326, 9.849], [-4.902, 8.48, 10.125], [-1.17, 5.016, 10.62], [-4.934, 6.032, 11.519], [1.767, 2.338, 11.984], [-0.724, 1.42, 11.909], [-2.423, 6.921, 12.072], [-2.359, 3.922, 12.55], [-3.754, 9.371, 12.764], [0.368, 4.615, 12.967], [-5.835, 7.652, 13.284], [-4.479, 5.046, 14.208], [1.702, 2.411, 14.638], [-0.268, 0.386, 14.846], [-1.763, 5.679, 14.595], [-3.276, 8.113, 15.227], [-1.746, 2.817, 15.1], [-5.786, 7.385, 16.506], [0.337, 4.737, 16.411], [0.312, 1.858, 16.979], [-1.123, 7.177, 16.83], [3.108, 2.407, 17.384], [-3.033, 5.132, 17.234], [-3.31, 8.094, 18.598], [-1.803, 2.841, 18.564], [1.01, 3.386, 18.98], [-5.191, 6.007, 18.982], [0.982, 0.474, 19.437], [-0.575, 5.816, 19.42]]}, "structure_relaxed_in_r2scan": {"lattice_angstrom": [[4.614, 2.664, 0.0], [-7.689, 7.991, 0.0], [3.01, 0.064, 36.172]], "species": ["Zr", "Zr", "Ga", "Ga", "Zr", "Zr", "Zr", "Ga", "Zr", "Ga", "Zr", "Zr", "C", "Si", "Si", "Si", "Si", "Si", "Si", "Si", "Si", "C", "C", "C", "C", "C", "C", "C", "Si", "Si", "Si", "Si", "Si", "Si", "Si", "C", "C", "C", "C", "C", "C", "C", "Si", "Si", "Si", "Si", "Si", "Si", "Si", "C", "C", "C", "C", "C", "C", "C", "Si", "Si", "Si", "Si", "Si", "Si", "Si", "C", "C", "C", "C", "C", "C", "C", "Si", "Si", "Si", "Si", "Si", "Si", "Si", "C", "C", "C", "C", "C", "C", "C", "Si", "Si", "Si", "Si", "Si", "Si", "Si", "C", "C", "C", "C", "C", "C", "C", "Si", "Si", "Si", "Si", "Si", "Si", "Si", "C", "C", "C", "C", "C", "C", "C", "Si", "Si", "Si", "Si", "Si", "Si", "Si", "C", "C", "C", "C", "C", "C", "C", "Si", "Si", "Zr", "Si", "Zr", "Zr", "Si", "Si", "Si", "Zr", "Zr", "Ga", "Ga", "Zr", "Zr", "Zr", "Zr", "Ga", "Ga", "Zr", "Zr", "Zr", "Zr", "Ga", "Ga", "Zr", "Zr", "Zr", "Zr", "Ga", "Ga", "Zr", "Zr"], "cartesian_positions_angstrom": [[-1.467, 7.873, -15.473], [0.135, 2.533, -15.415], [-2.971, 10.326, -14.995], [-1.421, 4.981, -14.986], [1.301, 5.574, -14.844], [-4.854, 8.232, -14.603], [-3.553, 5.868, -13.169], [-0.92, 6.638, -12.941], [2.722, 3.373, -13.079], [0.828, 1.245, -12.904], [-2.482, 9.0, -12.57], [-0.387, 3.766, -12.52], [-4.74, 7.944, -12.415], [1.529, 5.844, -12.328], [-4.66, 7.967, -10.529], [-0.039, 0.062, -10.455], [1.491, 2.661, -10.47], [-1.465, 7.939, -10.356], [-3.067, 5.35, -10.419], [-1.655, 2.673, -10.327], [-0.004, 5.399, -10.3], [-3.085, 8.886, -9.9], [3.023, 3.558, -9.789], [-0.052, 3.562, -9.831], [-4.603, 6.246, -9.742], [-6.168, 8.892, -9.809], [-1.545, 6.216, -9.685], [-3.104, 3.602, -9.625], [-3.074, 8.888, -7.935], [-6.162, 8.887, -7.913], [-4.613, 6.237, -7.868], [3.052, 3.553, -7.881], [-0.027, 3.563, -7.881], [-1.545, 6.229, -7.821], [-3.096, 3.578, -7.787], [-4.618, 9.767, -7.289], [-6.168, 7.118, -7.278], [-0.015, 1.784, -7.282], [-3.084, 7.13, -7.25], [1.517, 4.436, -7.25], [-0.017, 7.132, -7.208], [-1.54, 4.449, -7.217], [-0.007, 1.78, -5.365], [-6.164, 7.111, -5.368], [-4.616, 9.767, -5.371], [-0.009, 7.119, -5.33], [-3.084, 7.12, -5.351], [1.528, 4.435, -5.347], [-1.537, 4.445, -5.331], [1.533, 0.894, -4.74], [-4.622, 6.231, -4.724], [-3.081, 8.89, -4.728], [-3.081, 3.552, -4.722], [-1.547, 6.223, -4.718], [3.073, 3.552, -4.736], [-0.004, 3.549, -4.72], [1.538, 0.888, -2.832], [-4.614, 6.215, -2.832], [-3.076, 8.879, -2.832], [-3.076, 3.552, -2.832], [-1.538, 6.215, -2.832], [3.076, 3.552, -2.832], [0.0, 3.552, -2.832], [-4.614, 7.991, -2.209], [-3.076, 5.327, -2.209], [-1.538, 7.991, -2.209], [-1.538, 2.664, -2.209], [0.0, 5.327, -2.209], [0.0, 0.0, -2.209], [1.538, 2.664, -2.209], [-4.614, 7.991, -0.315], [-3.076, 5.327, -0.315], [-1.538, 7.991, -0.315], [-1.538, 2.664, -0.315], [0.0, 5.327, -0.315], [0.0, 0.0, -0.315], [1.538, 2.664, -0.315], [1.538, 0.888, 0.315], [-4.614, 6.215, 0.315], [-3.076, 8.879, 0.315], [-3.076, 3.552, 0.315], [-1.538, 6.215, 0.315], [3.076, 3.552, 0.315], [0.0, 3.552, 0.315], [1.538, 0.888, 2.203], [-4.614, 6.215, 2.203], [-3.076, 8.879, 2.203], [-3.076, 3.552, 2.203], [-1.538, 6.215, 2.203], [3.076, 3.552, 2.203], [0.0, 3.552, 2.203], [0.0, 1.776, 2.826], [-6.152, 7.103, 2.826], [-4.614, 9.767, 2.826], [0.0, 7.103, 2.826], [-3.076, 7.103, 2.826], [1.538, 4.44, 2.826], [-1.538, 4.44, 2.826], [0.011, 1.772, 4.714], [-6.144, 7.097, 4.731], [-4.606, 9.76, 4.718], [-0.013, 7.106, 4.741], [-3.074, 7.088, 4.751], [1.55, 4.442, 4.698], [-1.536, 4.455, 4.724], [1.547, 0.888, 5.337], [-4.622, 6.211, 5.387], [-3.066, 8.868, 5.355], [-3.073, 3.548, 5.307], [-1.534, 6.209, 5.42], [3.079, 3.553, 5.322], [0.014, 3.563, 5.315], [-3.067, 3.541, 7.176], [3.076, 3.538, 7.205], [0.02, 3.558, 7.184], [1.552, 0.887, 7.235], [-3.106, 8.863, 7.249], [-4.611, 6.218, 7.32], [-1.561, 6.156, 7.384], [-0.007, 0.013, 7.782], [-1.511, 2.668, 7.758], [1.552, 2.654, 7.847], [-4.623, 7.998, 7.9], [-3.116, 5.258, 7.897], [0.069, 5.304, 7.934], [-1.548, 7.976, 7.98], [-3.055, 10.562, 9.662], [-1.584, 2.81, 9.66], [1.071, 3.641, 9.794], [-2.023, 8.418, 9.807], [-3.95, 4.245, 9.815], [-4.92, 8.439, 10.159], [-1.255, 4.918, 10.666], [-4.965, 5.984, 11.544], [1.743, 2.325, 12.022], [-0.749, 1.402, 11.879], [-2.452, 6.884, 12.11], [-2.403, 3.919, 12.635], [-3.724, 9.384, 12.754], [0.343, 4.598, 12.992], [-5.793, 7.656, 13.314], [-4.546, 5.017, 14.255], [1.663, 2.398, 14.659], [-0.291, 0.345, 14.834], [-1.816, 5.616, 14.616], [-3.286, 8.061, 15.22], [-1.773, 2.768, 15.16], [-5.8, 7.428, 16.524], [0.311, 4.765, 16.421], [0.305, 1.898, 17.011], [-1.143, 7.228, 16.89], [3.093, 2.468, 17.379], [-3.044, 5.176, 17.266], [-3.296, 8.17, 18.611], [-1.787, 2.908, 18.594], [1.004, 3.476, 18.962], [-5.182, 6.094, 18.998], [1.009, 0.579, 19.46], [-0.541, 5.905, 19.447]]}}], "notes_on_the_results": {"notes": ["in 1 of its 2 cells the two crystals have mixed, so the interface isn't abrupt: the barrier there is that of the mixed layer found, and not of the contact's own crystal and face, and the interface energy includes the heat of that reaction, as far as this thin cell and short search let it go", "the search could add or remove atoms at the chemical potentials given, as if from a reservoir, and the interface energy includes what that gained; had the two crystals been their only source, with pure elements left over, the same cells would give 1.45 J/m², or less if those elements reacted in turn"]}, "run_times": ["structure search with the learned potential PET-MAD, 3 runs (69 to 159 atoms): 452 to 843 s each on 16 vCPUs (AMD EPYC).", "r²SCAN relaxation in our DFT code, 2 runs (69 to 159 atoms): 105 to 259 s each on 16 vCPUs (AMD EPYC).", "r²SCAN single point in our DFT code (69 atoms): 139 s on 16 vCPUs (AMD EPYC).", "r²SCAN single point in our DFT code (159 atoms): 167 s on 16 vCPUs (AMD EPYC)."]}